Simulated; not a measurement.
{"formula": "HgCdS2", "space_group": "Pmn2_1", "property": "point defect", "of": {"defect": "La on Hg's site"}, "method": {"name": "HSE06 supercell at one k-point, with the atoms held where r²SCAN+rVV10 left them after a search in PBEsol, and corrected for its size", "program": "VASP 6.6.1, with our DFT code for the band gap and the permittivities, and pydefect 0.10.1 for the correction", "known_error": "Twenty donors' levels were 0.13 eV from measured ones on average, but the eight deeper than 0.1 eV were 0.3 off and the worst 1.2."}, "notes": ["Charges from +1 to −1 were calculated, in a supercell of 48 atoms whose images lie 9.9 Å apart. There, at one mean-value k-point, away from Γ, VASP relaxed nine defect structures with PBEsol, and then, with r²SCAN+rVV10, the best at each charge that the defect held. A relaxation stops, often at its first step in the second functional, once it is predicted to gain under 4 meV more in the first or 8 meV in the second, and that gain is counted. One that runs out of steps may have up to 50 meV left. The size correction (after Kumagai and Oba) uses a static permittivity of 12.4 to 14.1 by axis.", "Only the nearest neighbours are listed, so longer bonds may be left out.", "A shallow level's depth isn't the hybrid's own, since the model takes its mass and permittivity from the study in r²SCAN.", "The remaining notes are on the crystal's structure and ground state.", "Without spin–orbit coupling, a narrow gap in r²SCAN+rVV10 of a compound of Sb, Te, Hg or Tl can be too wide as well as too narrow."], "caution": "Some of these results are doubtful; see the notes after them.", "values": {"host_band_gap_eV": 1.24, "stable_charges": [1, 0], "transition_levels": [{"charges": "+1/0", "above_valence_band_eV": 1.24, "below_conduction_band_eV": 0.0, "kind": "shallow donor"}]}, "structure": {"cell": {"a": 4.162, "b": 7.18, "c": 6.78}, "sites": [["Hg", "2a", 0, 0.0849, 0], ["Cd", "2a", 0, 0.4174, 0.4981], ["S", "2a", 0, 0.0846, 0.6222], ["S", "2a", 0, 0.4207, 0.1242]], "relaxed_in": "r²SCAN+rVV10", "starting_structure": "a calculated one from the Alexandria database"}, "ground_state": {"method": "r²SCAN+rVV10", "program": "our DFT code", "energy_above_hull_meV_per_atom": 25, "magnetic_order": "none"}, "notes_on_the_results": {"notes": ["VASP then ran HSE06 on two of the defect's structures and on the perfect cell, with the atoms held. Those are the states that were stable in r²SCAN or might become so, and the hybrid hasn't tested any other charge. The valence-band top is the perfect cell's highest level, moved by r²SCAN's step from its k-point to the true top, and the gap of 1.2 eV is HSE06's by our DFT code. These values leave out spin–orbit coupling, which narrows the ground state's gap by 0.02 eV.", "As the Fermi level rises through the gap, the defect's charge goes from +1 to 0. (+1/0) is shallow: no deeper state of its electron was found, and a hydrogen-like model with a calculated band mass of 0.11 free-electron masses binds it by under 0.01 eV. No negative state was found to be stable in the gap.", "Counting from the valence-band top, the study from r²SCAN+rVV10's energies, in the same gap, has (+1/0) shallow, under 0.01 eV from the conduction-band bottom by a hydrogen-like model.", "At a charge of +1, it has 4 S at 2.75 to 2.78 Å, where Hg had 4 S at 2.55 Å.", "In HSE06 some of the charge is in a band at a charge of 0, so that state is left out.", "Where La has a partly filled d or f shell, its levels are less sure, since its structures and spins are r²SCAN's, and a hybrid too can misplace such a shell. At a charge of −1 the extra electrons spread widely from each of the search's usual starting structures that settled in PBEsol, whose conduction band lies too low. So four distorted starting structures were relaxed again at a k-point where that band lies 0.94 eV higher. The lowest structure that kept those electrons localised was relaxed in r²SCAN+rVV10 at the usual k-point, and kept them there too.", "These further numbers aren't settled. A state at a charge of 0 isn't counted, since some of the charge is in a band. If it is counted, then by HSE06's own states, at +1 and 0, (+1/0) lies 0.85 eV inside the conduction band. The energy of so spread an electron depends on the cell. At its one k-point, the perfect crystal's lowest empty level lies 1.06 eV above the conduction-band bottom, and the electron gains up to 0.11 eV by exchange with itself."]}, "run_times": {"this_property": ["Our DFT code, r²SCAN single point, 2 runs (8 atoms): 9 s (54 k-points) and 19 s (180 k-points) on 4 vCPUs (AMD EPYC).", "Our DFT code, r²SCAN single point with band energies (8 atoms, 128 k-points, bands at 142 k-points): 17 s on 16 vCPUs (AMD EPYC).", "Our DFT code, r²SCAN single point with band energies, 2 runs (8 atoms, bands at 4 k-points): 15 s (108 k-points) and 17 s (128 k-points) on 4 vCPUs (AMD EPYC).", "Our DFT code, HSE06 single point (8 atoms, 108 k-points): 58 s on 16 vCPUs (AMD EPYC).", "Our DFT code, r²SCAN DFPT Γ-point phonons, permittivity and Born charges with their ground state (8 atoms, 180 k-points, further k-points of its own for the field's response): 65 s on 16 vCPUs (AMD EPYC).", "pydefect, finite-size charge corrections, 10 runs: 1 to 2 s each on 4 vCPUs (AMD EPYC), summing to 17 s.", "Its runs, timed or not, include those on the perfect crystal, and the semilocal search for the defect's structures."]}}